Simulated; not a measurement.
{"formula": "YNi4As2", "space_group": "P4_2/mnm", "property": "dilute substitutional solute", "of": {"solute": "Sn"}, "method": {"name": "r²SCAN supercell, relaxed in a fixed cell and corrected for its strain", "program": "dft", "known_error": "In pure non-magnetic metals, plain r²SCAN missed 22 measured heats of solution by 0.13 eV on average and up to 0.5, 32 changes of volume by 0.6 Å³ and up to 3.8, with transition metals' the worst, and 18 bindings with a vacancy by 0.07 eV and up to 0.2, and all three heats at saturation were 0.3 to 0.7 eV too high; no compound was checked."}, "notes": ["One atom of Sn took the place of one of As or Ni or Y in a supercell of 56 atoms that repeats every 10.2 Å, and the atoms were relaxed in the fixed cell. Each of three unlike sites was calculated."], "values": {"replaces": "As", "heat_of_solution_from_its_element_eV": 0.56, "chemical_potential_of_the_replaced_atom_for_that_heat_from_its_element_eV": -0.96, "heat_of_solution_at_saturation_eV": 1.09, "change_of_volume_Å3_per_solute_atom": 8.2}, "structure": {"cell": {"a": 7.217, "c": 3.729}, "sites": [["Y", "2a", 0, 0, 0], ["Ni", "8i", 0.1539, 0.5872, 0], ["As", "4f", 0.2812, 0.2812, 0]], "relaxed_in": "r²SCAN", "starting_structure": "a calculated one from the Materials Project"}, "ground_state": {"method": "r²SCAN", "program": "dft", "energy_above_hull_meV_per_atom": 9, "magnetic_order": "none"}, "notes_on_the_results": {"notes": ["Its heat of solution on As is 0.56 eV, counted from grey Sn (space group Fd-3m). That is for the growth of the host that favours the solute most, with a chemical potential, counted from the element at 0 K, of −0.96 eV for As, in equilibrium with elemental Ni, solid YAs from the Materials Project and solid Y₆Ni₂₀As₁₃ (structure by analogy). The heat would be 1.54 eV on Ni and 1.96 eV on Y, in the growth that favours each. At saturation the heat on As is 1.09 eV, with chemical potentials, counted from the elements at 0 K, of −0.54 eV for Sn and −0.96 eV for As, in equilibrium with elemental Ni, solid YAs from the Materials Project, solid Y₆Ni₂₀As₁₃ (structure by analogy) and solid Ni₃Sn₂ from the Materials Project. That heat depends on how stable solid Y₆Ni₂₀As₁₃ really is, for which only a predicted structure was used. The higher the heat at saturation, the less dissolves. r²SCAN puts grey tin about 0.1 eV too low beside the metal, which raises a heat that is counted from it.", "With the Sn on As, relaxing moves the nearest atoms: 6 Ni by 0.11 Å outwards on average. The Sn ends 0.05 Å off the site, and as nearest neighbours has 6 Ni at 2.49 Å and 1 Y at 2.95 Å. By the cell's stress and the host's bulk modulus, each atom of Sn would swell the crystal by 8.2 Å³, or 59% of a mean atom's volume. For the fixed cell's strain, 0.03 eV has been taken off its energy there. This state has no moments, and no run started with one on the solute.", "On Ni the Sn would change the volume by +14.8 Å³, and has 6 Ni at 2.51 to 2.69 Å and 3 As at 2.66 to 2.74 Å. On Y it would change the volume by +2.8 Å³, and has 6 As at 2.91 to 2.95 Å and 12 Ni at 3.18 Å.", "No site between the atoms was calculated. Each cell was relaxed again after the Sn had been pushed 0.3 Å off its place, so that no symmetry could hold it. That gained no more than 0.02 eV. A lower form may still have been missed. Zero-point motion and the entropy of vibrations are left out."]}, "run_times": {"this_property": ["Choice of a supercell: 2 s on 16 vCPUs (AMD EPYC).", "r²SCAN single point, 9 runs: from 10 s (14 atoms, 800 k-points) to 3.4 min (56 atoms, 200 k-points) on 16 vCPUs (AMD EPYC), summing to 12 min.", "r²SCAN relaxation in a fixed cell, 9 runs (56 atoms, 3×3×3 k-mesh): from 27 s to 85 s (both of those: 4 steps) on 16 vCPUs (AMD EPYC), summing to 8.6 min.", "Together these used 5.5 vCPU-hours.", "Its runs, timed or not, include those on the perfect crystal, but not any shared ones behind its elements' energies and its competing phases."]}}